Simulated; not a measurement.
{"formula": "NH4GdP4O12", "space_group": "C2/c", "property": "Mössbauer parameters", "of": {"nucleus": "155Gd"}, "method": {"name": "r²SCAN", "program": "dft", "known_error": "In our tests its isomer shifts missed 17 measured ones by 0.02 mm/s on average, of a range of 0.7."}, "notes": ["The parameters are for atoms at rest. Velocities are for the γ ray of 86.5 keV. The coupling is eQVzz, for the ground level's tabulated quadrupole moment Q of +1270 mb (Stone, IAEA, INDC(NDS)-0833, 2021).", "The isomer shift is against a source in SmPd₃, from the density at the nucleus by a straight line that is fitted to the measured shifts of 17 sites. Thirteen of those sites are in closely related silicides, and none is in an oxide. In our tests on three metals, Vzz was 0.4 to 1.6 times the measured one.", "Spin–orbit coupling is left out, which can move the gradients at and beside Gd. In our tests it moved some heavy elements' by next to nothing, and Bi's in Bi₂Se₃ by over half.", "The gradients are those of the magnetic state, whose order, uneven filling of the orbitals or slight distortion can give a site a gradient or an asymmetry that the structure's symmetry forbids.", "Where the asymmetry is near 1, the signs and Vzz's axis say little.", "The remaining notes are on the crystal's structure and ground state.", "The gap in r²SCAN is typically 20 to 30% too narrow, by our tests.", "r²SCAN can choose the wrong magnetic order, or give one to a crystal that really has none."], "caution": "The crystal's structure or ground state is in some doubt; see the notes after the results.", "structure": {"cell": {"a": 7.851, "b": 12.494, "c": 10.505, "beta": 110.31}, "sites": [["N", "4e", 0, 0.1804, 0.25], ["H", "8f", 0.0574, 0.1306, 0.3321], ["H", "8f", 0.0985, 0.2271, 0.2344], ["Gd", "4e", 0, 0.8801, 0.25], ["P", "8f", 0.0403, 0.3297, 0.9974], ["P", "8f", 0.2172, 0.4784, 0.437], ["O", "8f", 0.0559, 0.2441, 0.5998], ["O", "8f", 0.0689, 0.4281, 0.9104], ["O", "8f", 0.1001, 0.3737, 0.4347], ["O", "8f", 0.1453, 0.0079, 0.424], ["O", "8f", 0.2087, 0.3021, 0.1128], ["O", "8f", 0.2238, 0.0283, 0.682]], "relaxed_in": "r²SCAN", "starting_structure": "a measured one from the Crystallography Open Database"}, "values": {"sites": {"Gd": {"isomer_shift_mm_per_s": 0.61, "quadrupole_coupling_mm_per_s": -2.08, "Vzz_1e21_V_per_m2": -4.73, "asymmetry": 0.96, "Vzz_axis": "at 54° to its shortest bond (to O)"}}}, "ground_state": {"method": "r²SCAN", "program": "dft", "energy_above_hull_meV_per_atom": 0, "magnetic_order": "ferromagnetic", "kind_of_order_is_decided_in_this_method": false}, "notes_on_the_results": {"notes": ["No hyperfine field is given, since in our tests at Eu and Gd its contact part was 3 to 8 times the whole measured field.", "The remaining notes are on the crystal's structure and ground state.", "The magnetic order is undecided, since the lowest states are too close to rank with confidence."]}, "run_times": {"this_property": ["r²SCAN single point with electric field gradients (44 atoms, 100 k-points, spin-polarised): 62 s on 16 vCPUs (AMD EPYC)."]}}